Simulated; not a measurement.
{"formula": "Ca2LaPt2", "space_group": "P2_1/m", "property": "electric field gradients and quadrupole couplings", "method": {"name": "r²SCAN", "program": "dft", "known_error": "These runs use's own PAW data, which differ from the ground state's."}, "notes": ["The gradients are for atoms at rest. Vzz is the tensor's principal value of largest size. A coupling is the size of eQVzz/h, for the isotope's tabulated quadrupole moment Q (Stone, IAEA, INDC(NDS)-0833, 2021). A site's number counts its element's sites in the structure's order.", "Spin–orbit coupling is left out, which can move the gradients at and beside Pt. In our tests it moved some heavy elements' by next to nothing, and Bi's in Bi₂Se₃ by over half."], "caution": "Some of these results are doubtful; see the notes after them.", "structure": {"cell": {"a": 5.687, "b": 4.506, "c": 10.904, "beta": 96.16}, "sites": [["Ca", "2e", 0.1117, 0.25, 0.3814], ["Ca", "2e", 0.2451, 0.25, 0.0339], ["La", "2e", 0.3912, 0.25, 0.7098], ["Pt", "2e", 0.6451, 0.25, 0.4748], ["Pt", "2e", 0.762, 0.25, 0.1433]], "relaxed_in": "r²SCAN", "starting_structure": "a calculated one from the Alexandria database"}, "values": {"sites": {"Ca1": {"Vzz_1e21_V_per_m2": -2.74, "asymmetry": 0.03, "isotope": "43Ca", "quadrupole_coupling_size_MHz": 2.7, "highest_NQR_line_MHz": 0.579}, "Ca2": {"Vzz_1e21_V_per_m2": -1.34, "asymmetry": 0.4, "isotope": "43Ca", "quadrupole_coupling_size_MHz": 1.32, "highest_NQR_line_MHz": 0.278}, "La": {"Vzz_1e21_V_per_m2": 14.8, "asymmetry": 0.09, "isotope": "139La", "quadrupole_coupling_size_MHz": 73.6, "highest_NQR_line_MHz": 15.8}, "Pt1": {"Vzz_1e21_V_per_m2": 16.1, "asymmetry": 0.09, "Vzz_axis": "at 80° to its shortest bond (to Pt)"}, "Pt2": {"Vzz_1e21_V_per_m2": -17.1, "asymmetry": 0.57, "Vzz_axis": "towards a neighbouring Ca"}}}, "ground_state": {"method": "r²SCAN", "program": "dft", "energy_above_hull_meV_per_atom": 72, "magnetic_order": "none"}, "notes_on_the_results": {"notes": ["By Löwdin's projections in the DFT code, Pt1's d orbitals hold 9.10 electrons, and dxy + dx²−y² − (dxz + dyz)/2 − dz² is 0.00, with z along the axis of Vzz; Pt2's d orbitals hold 9.15 electrons, and dxy + dx²−y² − (dxz + dyz)/2 − dz² is −0.04, with z along the axis of Vzz. These counts move charge from anions to cations, so they compare only between sites with like neighbours, and to about 0.03 electron. A positive imbalance makes Vzz more positive, but uneven p orbitals, which aren't counted, often outweigh it.", "The gradient at Pt1 and Pt2 is what is left of large parts that cancel.", "At Ca1, Ca2 and La, a coarser mesh of k-points may change the gradient by up to a quarter, or by 0.04 × 10²¹ V/m² where it is small.", "We haven't compared a gradient at Pt1 and Pt2 with measurement, so the known error doesn't cover it.", "The remaining notes are on the crystal's structure and ground state.", "Another structure of this formula, one from Alexandria in space group P2_1/m too but with its atoms arranged differently, lies 44 meV per atom below the crystal."]}, "run_times": {"this_property": ["r²SCAN single point with electric field gradients (10 atoms, 1,560 k-points): 86 s on 16 vCPUs (Intel Xeon).", "r²SCAN single point with electric field gradients on a coarser k-mesh as a check (10 atoms, 720 k-points): 3.2 min on 4 vCPUs (Intel Xeon).", "r²SCAN single point (10 atoms, 336 k-points): 15 s on 16 vCPUs (AMD EPYC).", "Together these used 40 vCPU-minutes."]}}